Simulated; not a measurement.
{"material": "amorphous Sb₁₅Se₅₄S₃₁", "family": "selector and phase-change alloys", "design": {"base": "Se", "second": "Sb", "second_percent": 15, "third": "S", "third_percent": 31, "fourth": null, "fourth_percent": 0}, "nominal_atomic_percent": {"S": 31.0, "Sb": 15.0, "Se": 54.0}, "method": "One cell of this glass. A learned potential (a NEP) made a melt of about 100 atoms at 1400 K. The DFT code then cooled it on r²SCAN+rVV10's own forces, from 1200 to 300 K at 14 K/ps under 0.3 GPa, at Γ, with large-core PAW datasets, a cutoff of 300 eV, a smearing of 0.15 eV, steps of 7 fs and a loose convergence of the electrons. It then relaxed the atoms and the volume at 0 K, with its usual datasets. One cell's values scatter about the glass's. The load was chosen to bring six trial glasses near their measured densities when a learned potential cooled them. So fast a quench leaves more disorder than a real glass has, and the composition may really crystallise or unmix. The DFT code calculated the cells in r²SCAN+rVV10 at Γ, without spin. A cell counts as relaxed if no force is over 0.15 eV/Å. A learned potential proposes how the ions follow a strain or a field, and directions in which it slides are pinned. That can leave one cell's modulus a fifth too high. The moduli are Voigt's averages, an upper bound. Neighbours are counted within 0.4 Å of the sum of their covalent radii but not across four-membered rings, and their means are over the atoms. The mean bond length averages each kind of bond's median. The formation energy is from the elements' crystals, in the same build and at the same cutoff but on their own k-meshes, with no correction. The electrons' responses are plain r²SCAN's. ε∞ and the Born charges are by perturbation theory, on a shifted 2×2×2 mesh. The spectrum is the DFT code's, of independent electrons on a 2×2×2 mesh, with the empty bands raised by HSE06's shift. Tauc's line is fitted where α is 100,000 to 400,000 per cm. The index is at 1550 nm, from that spectrum alone. The index leaves out the defects' absorption, below the Tauc gap or under 0.25 eV in r²SCAN. From that cut up to the foot of the range of Tauc's fit, or to 0.2 eV above the cut if that is higher, ε₂ is capped by a curve of Tauc's form, (1 − cut/E)², which is scaled to meet the spectrum there, so that ε₂ falls to zero with no step. That shape is a choice. The cut, and the share of ε₂ that the cap keeps, are the whole glass's. A nearly gapless cell's index can be a fifth from the others'. In plain r²SCAN this cell's gap is 0.75 eV at Γ, but 0.64 eV on the spectrum's mesh, so a gap at Γ overstates its band gap.", "check_against_measurements": "None of these values has been checked against measurements.", "atoms_in_the_cell": {"S": 30, "Sb": 14, "Se": 52}, "density_g_per_cm3": 3.854, "youngs_modulus_gpa": null, "mean_coordination": 2.167, "mean_bond_length_angstrom": 2.386, "formation_energy_ev_per_atom": 0.012, "static_dielectric_constant": 9.572, "refractive_index": 2.624, "tauc_gap_ev": 1.596, "bulk_modulus_gpa": null, "shear_modulus_gpa": null, "electronic_dielectric_constant": 7.19, "hse06_gap_between_levels_at_gamma_ev": 1.157, "failures": [], "structure_relaxed_by_dft": {"cubic_cell_side_angstrom": 14.29, "positions_angstrom": {"S": [[10.4, 8.185, 7.527], [4.678, 6.821, 5.732], [6.867, 2.268, 6.9], [5.648, 12.258, 10.196], [10.793, 11.605, 9.069], [7.856, 14.276, 13.655], [2.103, 11.938, 9.915], [5.537, 2.257, 1.464], [13.825, 1.795, 8.208], [8.267, 11.369, 5.844], [14.25, 3.119, 11.855], [4.123, 10.695, 12.703], [5.982, 6.367, 13.105], [10.548, 12.43, 14.16], [2.457, 10.059, 9.341], [12.248, 5.496, 2.909], [8.247, 10.666, 11.611], [0.716, 10.376, 12.455], [1.525, 7.577, 1.614], [9.665, 8.437, 4.408], [0.42, 11.951, 11.24], [12.304, 2.769, 12.328], [2.676, 1.987, 13.899], [8.284, 8.213, 0.604], [2.982, 5.53, 11.669], [13.329, 6.605, 10.664], [11.453, 4.633, 12.676], [5.165, 12.77, 1.326], [9.542, 14.092, 0.55], [10.612, 7.187, 5.768]], "Sb": [[7.888, 4.394, 6.191], [1.379, 13.584, 6.248], [9.911, 1.947, 9.047], [0.681, 9.28, 3.216], [11.437, 2.863, 6.036], [13.965, 13.187, 2.838], [4.091, 3.917, 8.473], [1.032, 3.279, 6.814], [4.037, 8.952, 11.025], [10.731, 11.16, 5.649], [7.479, 9.074, 5.509], [10.572, 10.744, 1.721], [13.889, 2.473, 2.242], [8.635, 12.489, 9.939]], "Se": [[8.56, 0.844, 7.111], [7.985, 4.463, 10.822], [4.848, 5.778, 2.29], [12.961, 0.413, 0.987], [9.601, 3.58, 4.39], [8.186, 8.0, 7.782], [14.235, 6.45, 5.506], [11.128, 13.094, 7.437], [6.769, 11.669, 8.337], [11.366, 9.02, 12.356], [4.187, 4.649, 5.872], [7.695, 5.014, 13.118], [0.979, 3.418, 13.846], [7.183, 1.642, 2.827], [3.275, 1.786, 7.064], [14.122, 7.252, 0.227], [8.623, 6.333, 1.76], [2.21, 14.187, 0.05], [0.556, 14.162, 8.645], [11.687, 3.725, 1.693], [6.585, 12.508, 13.954], [3.357, 10.144, 5.704], [9.652, 4.377, 8.117], [10.709, 12.646, 3.481], [2.167, 14.051, 2.409], [14.189, 11.429, 5.554], [13.769, 9.832, 7.29], [12.21, 7.263, 1.611], [4.548, 7.526, 7.841], [3.176, 10.002, 3.352], [4.569, 2.838, 10.9], [13.997, 10.987, 1.429], [9.31, 8.807, 11.185], [3.683, 12.348, 6.385], [3.457, 0.833, 10.684], [4.276, 3.541, 2.714], [6.301, 12.329, 3.188], [8.032, 9.976, 1.917], [6.139, 0.135, 4.264], [1.753, 4.878, 8.777], [7.912, 2.1, 10.698], [4.803, 14.06, 9.104], [5.798, 5.93, 9.01], [12.799, 8.759, 10.536], [2.045, 7.533, 11.844], [4.094, 5.281, 13.562], [13.187, 1.554, 4.627], [2.294, 10.748, 13.99], [6.896, 6.32, 3.349], [0.818, 7.914, 7.118], [12.891, 5.043, 6.922], [11.37, 5.55, 10.665]]}}, "notes_on_the_results": {"why_null": "Values of youngs_modulus_gpa, bulk_modulus_gpa and shear_modulus_gpa that aren't known to be sound are left out."}, "run_times": ["melt and quench on a learned NEP in LAMMPS, and an anneal on PET-MAD-S 1.6, of which only 4 hot melts are used here, 6 runs (96 to 102 atoms): 1,268 to 1,361 s each on 4 vCPUs (AMD EPYC).", "r²SCAN+rVV10 dynamics in the DFT code, for one of a quench's four stages, 16 runs (96 to 102 atoms): 260 to 462 s each on one H100.", "r²SCAN+rVV10 relaxation, 4 runs (96 to 102 atoms): 148 to 284 s each on 8 vCPUs (AMD EPYC).", "r²SCAN optical spectrum and HSE06 levels in the DFT code, 4 runs (96 to 102 atoms): 200 to 488 s each on 16 vCPUs (Intel Xeon).", "r²SCAN+rVV10 elastic constants in the DFT code, with the ions' moves proposed by the learned potential PET-MAD-S 1.6, 4 runs (96 to 102 atoms): 234 to 353 s each on 16 vCPUs (AMD EPYC, Intel Xeon).", "r²SCAN response to a field in the DFT code, 4 runs (96 to 102 atoms): 17 to 20 s each on one H100.", "r²SCAN+rVV10 force constants in the DFT code, along moves proposed by the learned potential PET-MAD-S 1.6, 4 runs (96 to 102 atoms): 135 to 274 s each on 16 vCPUs (AMD EPYC, Intel Xeon)."]}